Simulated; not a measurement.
{"formula": "ZnGeAs2", "space_group": "I-42d", "property": "the gap and the moments in a hybrid functional", "method": {"name": "a hybrid functional, starting from the crystal as relaxed in r²SCAN", "program": "dft", "settings": {"hybrid": "r2SCAN0"}, "run_in": "r²SCAN0", "as_run": ["The DFT code calculated the crystal as relaxed in r²SCAN, with no atom moved, in r²SCAN0, which has 25% exact exchange at every range, with the rest of exchange and correlation from r²SCAN."], "in_general": "Bands and any moments are made self-consistent in the hybrid from the ground state's magnetic order, with atoms held and without spin–orbit coupling. The less a crystal screens, the more exact exchange it needs. In our tests against 125 nonmagnetic solids' measured gaps, HSE06 was mostly nearer where PBE0 gave under 5 eV, which averaged 0.5 too wide. PBE0 was nearer above. Beyond 6.5 eV both fell short. The DFT code gives the levels and the moments, and our own scripts find the band edges among them."}, "notes": ["The DFT code calculated the crystal as relaxed in r²SCAN, with no atom moved, in r²SCAN0, which has 25% exact exchange at every range, with the rest of exchange and correlation from r²SCAN."], "values": {"band_gap_by_r²SCAN0_in_eV": 1.84}, "structure": {"cell": {"a": 5.672, "c": 11.203}, "sites": [["Zn", "4a", 0, 0, 0], ["Ge", "4b", 0, 0, 0.5], ["As", "8d", 0.2509, 0.25, 0.125]], "relaxed_in": "r²SCAN", "starting_structure": "a measured one from the Crystallography Open Database"}, "notes_on_the_results": {"notes": ["Band gap (r²SCAN0): 1.84 eV, direct, at Γ. r²SCAN's own gap is 0.60 eV, and direct."]}, "run_times": {"this_calculation": ["r²SCAN0 single point (8 atoms, 75 k-points): 31 s on 16 vCPUs (Intel Xeon).", "r²SCAN0 single point with band energies (8 atoms, 75 k-points, bands at 2 k-points): 97 s on 16 vCPUs (Intel Xeon).", "Together these used 34 vCPU-minutes."]}}